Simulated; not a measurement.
{"formula": "C32H28Ag2F2N2O4", "space_group": "P-1", "property": "band gap", "method": {"name": "HSE06, without phonons or spin–orbit coupling, but for the values that name the coupling", "program": "dft", "known_error": "In our tests on 80 compounds of Cu or Ag, HSE06 missed the measured gap by 0.35 eV on average, and was usually too narrow."}, "notes": ["Coordinates of k are in the reciprocal axes of the conventional cell."], "values": {"band_gap_eV": 3.63, "gap_type": "indirect", "valence_top_at": "zone-boundary point k = (0.5, 0.5, 0)", "conduction_bottom_at": "zone-boundary point k = (0, 0, 0.5)", "least_direct_gap_eV": 3.7, "least_direct_gap_at": "zone-boundary point k = (0, 0, 0.5)", "band_gap_with_spin_orbit_eV": 3.61}, "structure": {"cell": {"a": 5.4, "b": 9.395, "c": 13.33, "alpha": 84.56, "beta": 85.42, "gamma": 81.65}, "sites": [["Ag", "2i", 0.2573, 0.0812, 0.491], ["C", "2i", 0.0823, 0.5563, 0.4785], ["C", "2i", 0.1113, 0.6955, 0.136], ["C", "2i", 0.0855, 0.3102, 0.2936], ["C", "2i", 0.1334, 0.7721, 0.2182], ["C", "2i", 0.1677, 0.6372, 0.5604], ["C", "2i", 0.285, 0.8976, 0.7799], ["C", "2i", 0.3066, 0.9067, 0.8824], ["C", "2i", 0.3068, 0.5927, 0.1045], ["C", "2i", 0.2976, 0.238, 0.2343], ["C", "2i", 0.2882, 0.2315, 0.1307], ["C", "2i", 0.3562, 0.7508, 0.2672], ["C", "2i", 0.3888, 0.8377, 0.3528], ["C", "2i", 0.4813, 0.8266, 0.7227], ["C", "2i", 0.5213, 0.8409, 0.9283], ["C", "2i", 0.4484, 0.3525, 0.7647], ["C", "2i", 0.5261, 0.5671, 0.1554], ["O", "2i", 0.1988, 0.9191, 0.3865], ["O", "2i", 0.394, 0.1775, 0.6158], ["N", "2i", 0.0464, 0.2809, 0.3884], ["H", "2i", 0.023, 0.1538, 0.7536], ["H", "2i", -0.0442, 0.3911, 0.2523], ["H", "2i", 0.0192, 0.3656, 0.5755], ["H", "2i", 0.0601, 0.2854, 0.903], ["H", "2i", 0.1158, 0.9446, 0.7439], ["H", "2i", 0.1534, 0.9627, 0.9276], ["H", "2i", 0.2499, 0.5047, 0.4373], ["H", "2i", 0.2755, 0.5615, 0.6141], ["H", "2i", 0.2898, 0.714, 0.5254], ["H", "2i", 0.2868, 0.5325, 0.0409], ["H", "2i", 0.2765, 0.3674, 0.7262], ["H", "2i", 0.3223, 0.5147, 0.8678], ["H", "2i", 0.4644, 0.8187, 0.6429], ["H", "2i", 0.5399, 0.8433, 0.0085], ["F", "2i", 0.0819, 0.2984, 0.0856]], "relaxed_in": "r²SCAN+rVV10", "starting_structure": "a measured one from the Crystallography Open Database"}, "ground_state": {"method": "r²SCAN+rVV10", "program": "dft", "energy_above_hull_meV_per_atom": 235, "band_gap_eV": 2.42, "magnetic_order": "none"}, "notes_on_the_results": {"notes": ["The gap with spin–orbit coupling is HSE06's, less the 0.02 eV that the coupling takes from the gap in r²SCAN on this structure.", "The remaining notes are on the crystal's structure and ground state.", "Its volume ends 9% smaller and its cell's b ends 9% shorter than in the measured structure from which it began. The calculation leaves out thermal and zero-point expansion."]}, "run_times": {"this_property": ["HSE06 single point with band energies (70 atoms, 18 k-points, bands at 6 k-points): 49 s on 32 vCPUs (AMD EPYC).", "r²SCAN single point, 2 runs (70 atoms): 9 s (18 k-points) and 16 s (60 k-points) on 16 vCPUs (AMD EPYC).", "r²SCAN single point with band energies, 2 runs (70 atoms, 18 k-points): 26 s (bands at 52 k-points) and 32 s (bands at 81 k-points) on 16 vCPUs (AMD EPYC).", "r²SCAN+SOC single point with band energies (70 atoms, 18 k-points, with a search for the band edges over many further k-points): 44 s on 16 vCPUs (AMD EPYC).", "Together these used 60 vCPU-minutes.", "Of these, the runs added for a study of the band edges with spin–orbit coupling (methods run: r²SCAN, r²SCAN+SOC) used 34 vCPU-minutes.", "A calculation may also rest on runs that weren't added for it."]}}